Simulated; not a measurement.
{"property": "XPS core-level shifts at a defect", "host": "zinc-blende GaP", "formula": "GaP", "space_group": "F-43m", "defect": "Ge on a site of P", "symbol": "Ge_P(-1)", "charge": -1, "series": ["Core-level shifts of the host's atoms around a guest on a site of P in zinc-blende GaP"], "method": "Every value is calculated by DFT, and not measured, in the plane-wave PAW program VASP 6.6.1. The cell has 216 sites, on a lattice from r²SCAN in our DFT code, with one mean-value k-point, a cutoff of 410 eV, a finer grid for the density than usual and the PAW files Ga_GW, Ge_d_GW and P_GW. The Ga that gets a hole has Ga_d_GW instead, whose d shell is in the valence, both with the hole and without, but not in the relaxation or the table of atoms. The start is the lowest state of this charge in an earlier search of many sites, shapes and spins, in r²SCAN and HSE06. Its relaxation is in the meta-GGA r²SCAN, as a closed shell. That state's bonds, charges and core levels are used to choose at most three atoms, within 5.5 Å of the defect. On that structure, r²SCAN, the screened hybrid HSE06 and the GGA PBEsol give each one's binding energy as the difference of two total energies (ΔSCF), without and with a whole core hole. Its electron leaves the cell, the valence electrons relax, and the atoms and the other core electrons are held. The hole has no spin, and there is no spin–orbit coupling. Such an energy holds a constant of the PAW file, so only its shift is given, from a reference in the same supercell. Our own code aligns each cell with the perfect one by its far atoms' core levels, and takes out the potential of a charged defect's images, as Kumagai and Oba's point charges (Phys. Rev. B 89, 195205) in the crystal's calculated static permittivity. Bader charges are from critic2, with the smooth valence density summed in the whole density's basins, so they can differ from all-electron ones. The warm-ups start from neutral atoms' density, which in a charged cell draws a harmless warning from VASP's mixer (BRMIX).", "definitions": "A positive shift is to a higher binding energy. It's that between two peaks of one sample, with one Fermi level, in the limit of few defects. A defect that moves the Fermi level also moves all the peaks together, which isn't counted. A charged defect's own potential is counted, with no screening by free carriers or by a nearby defect of the other sign. The initial-state part is from the Kohn–Sham core level in the ground state, and the screening part is the rest, which is negative where the electrons screen the hole better than at the reference. The final state is the one that an SCF with a closed shell reached, and there are no satellites, widths or intensities. Few atoms lie beside a dilute defect, so a shift doesn't show that its peak could be seen. A small v is a vacancy.", "lab_check": "This method missed its lab check, whose mark was a mean miss of 25%. On 36 shifts of a host's atom with one or two known bonds changed, r²SCAN's mean miss was 0.63 eV, or 56% of the measured shifts' mean size (59% in HSE06 and 52% in PBEsol). Of the 34 that were measured at 0.3 eV or more, it gave 33 the right sign and 1 almost no shift, but it gave the smaller shift of Si–H in silicon the wrong sign. All are lines of O, C, Si, Ge or As, so no metal's line was checked, and none was measured at a lone defect in a bulk crystal. They are of the same bond at a surface, at an interface or in a film, where its strain, screening and charge differ. Our shift was too large in 13 of the 14 where our defect was charged (mostly O–H), and too small in 15 of the 22 where it was neutral. On 6 shifts between two forms of a guest, mostly in heavily doped or implanted samples, r²SCAN's mean miss was 2.55 eV (89%), with every sign right. Most of that miss is from two shifts in SiO₂ between forms of opposite charge, which it made about 2.5 times too large.", "known_error": "In our tests in r²SCAN, a cell about twice as large moved 35 shifts at 16 charged defects by a mean 0.02 eV (1.5% of their mean size) and at most 0.08, and 12 shifts at 6 neutral ones by a mean 0.04 eV (6%) and at most 0.15, at a deep defect in silicon. A cutoff of 600 eV with harder PAW files for the light elements moved 20 shifts by a mean 0.01 eV (0.7%). Like atoms' core levels in the perfect cells differ by up to 0.04 eV, and mostly by under 0.01, so a shift of under 0.1 eV means little. Searching 47 defects again, with three times the random moves, found a state that was over 0.1 eV lower at 5 of their 154 stable charges (3%), all in oxides.", "notes": ["Ge's own line isn't given, as this defect is the reference for Ge's other forms in this crystal.", "With one k-point, atoms that should be alike beside a deep defect in silicon can differ in their places and shifts, and the most shifted of them is the one given. This host has shown the same error.", "In our tests on a few gas molecules, the frozen core of this PAW file for P made P 2p shifts about 8% larger than all-electron ΔSCF's in PySCF."], "lines": [{"line": "Ga 2p", "atom": "Ga2", "which": "the Ga whose bonds the defect changes most, or one of several such, which is on or near a site of its own, 2.4 Å from the nearest part of the defect", "neighbours_in_r²SCAN": "1 Ge at 2.37 Å and 3 P at 2.37 Å", "Bader_charge_in_r²SCAN_e": 0.64, "against": "the line of Ga in the perfect crystal", "shift_eV": {"r²SCAN": -0.74, "HSE06": -0.75, "PBEsol": -0.68}, "agreement_between_methods": "The three methods agree on the sign. They span 0.07 eV, or 10% of their mean size.", "parts_in_r²SCAN_eV": {"initial_state": -0.67, "screening": -0.07}, "alignment_and_images_included_in_r²SCAN_eV": -0.21, "reference_sites_in_r²SCAN": [{"neighbours": "4 P at 2.36 Å", "Bader_charge_e": 0.8}]}, {"line": "P 2p", "atom": "P13", "which": "of the P at and around the defect, the one with the largest initial-state shift, which is on or near a site of its own, 3.9 Å from the nearest part of the defect", "neighbours_in_r²SCAN": "4 Ga at 2.34 to 2.37 Å", "Bader_charge_in_r²SCAN_e": -0.8, "against": "the line of P in the perfect crystal", "shift_eV": {"r²SCAN": -0.34, "HSE06": -0.34, "PBEsol": -0.32}, "agreement_between_methods": "The three methods agree on the sign. They span 0.02 eV, or 6% of their mean size.", "parts_in_r²SCAN_eV": {"initial_state": -0.33, "screening": -0.01}, "alignment_and_images_included_in_r²SCAN_eV": -0.21, "reference_sites_in_r²SCAN": [{"neighbours": "4 Ga at 2.36 Å", "Bader_charge_e": -0.8}]}], "structure_in_r²SCAN": {"shape": "One Ge lies on a 4-fold site of P, with 4 Ga at 2.37 Å.", "largest_force_eV_per_Å": 0.02, "triplet_above_the_closed_shell_at_this_structure_and_k_point_eV": 2.05, "nearest_and_most_shifted_atoms": {"columns": "atom, x, y and z (Å from the defect's middle), Bader charge (e), and initial-state shift (eV; Ga 2p and P 2p) from its own site in the perfect crystal, or for one of the defect's own atoms from its reference. The initial-state shifts of Ga are rough here, with the d shell frozen, which has moved them by up to 0.6 eV, or more than their size", "rows": ["Ge1 0.000 0.000 0.000 -0.36 –", "Ga2 -1.366 1.366 1.370 +0.64 -0.76", "Ga3 -1.366 -1.370 -1.366 +0.64 -0.76", "Ga4 1.370 1.366 -1.366 +0.64 -0.76", "Ga5 1.368 -1.368 1.368 +0.64 -0.75", "P6 -2.742 2.743 0.013 -0.80 -0.33", "P7 0.013 2.743 -2.743 -0.80 -0.33", "P8 -2.743 -0.013 -2.742 -0.80 -0.33", "P9 2.746 2.744 -0.010 -0.80 -0.33", "P10 2.745 -0.012 2.745 -0.80 -0.33", "P11 2.746 0.010 -2.744 -0.80 -0.33", "P12 -0.010 2.744 2.746 -0.80 -0.33", "P13 -2.744 -2.746 -0.010 -0.80 -0.33", "P14 -2.744 0.010 2.746 -0.80 -0.33", "P15 0.012 -2.745 2.745 -0.80 -0.33", "P16 2.745 -2.745 0.012 -0.80 -0.33", "P17 -0.010 -2.746 -2.744 -0.80 -0.33"]}, "primitive_cell_Å": ["2.7260 -2.7260 0.0000", "-2.7260 0.0000 -2.7260", "2.7260 2.7260 0.0000"], "supercell_matrix": [[-3, -6, -3], [-3, 0, 3], [-3, 0, -3]], "nearest_image_Å": 16.4}, "run_times": ["r²SCAN relaxation in VASP, with core levels and a triplet's single point (216 atoms): 1,105 s on 16 vCPUs (AMD EPYC).", "r²SCAN relaxation of the perfect cell in VASP, with core levels (216 atoms): 505 s on 16 vCPUs (AMD EPYC).", "r²SCAN single point in VASP, and its Bader charges in critic2, 2 runs (216 atoms): 766 to 823 s each on 16 vCPUs (AMD EPYC, Intel Xeon).", "r²SCAN single points without a core hole and with each, in VASP, from a semilocal warm-up, 4 runs (216 atoms): 912 to 1,147 s each on 16 vCPUs (AMD EPYC, Intel Xeon).", "HSE06 single point without a core hole, in VASP, from a semilocal warm-up, 4 runs (216 atoms): 2,041 to 2,316 s each on 16 vCPUs (AMD EPYC).", "HSE06 single point with a core hole, in VASP, from a semilocal warm-up, 4 runs (216 atoms): 1,848 to 2,580 s each on 16 vCPUs (AMD EPYC, Intel Xeon).", "PBEsol single points without a core hole and with each, in VASP, from a semilocal warm-up, 4 runs (216 atoms): 366 to 587 s each on 16 vCPUs (AMD EPYC, Intel Xeon).", "PBEsol single point without a core hole, in VASP, from a semilocal warm-up (216 atoms): 176 s on 16 vCPUs (Intel Xeon)."]}